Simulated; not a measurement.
{"formula": "SrAgSi2", "space_group": "Cmcm", "property": "Bader charges", "method": {"name": "r²SCAN, with Bader's analysis of the density", "program": "our DFT code", "known_error": "In our tests on over 100 crystals, our DFT code's and VASP's mean charges of an element differed by 0.01 e in the median, and by about 0.3 e at most, in perchlorates, where our DFT code's match a calculation with all the electrons."}, "notes": ["Sites are numbered by element in the order of the structure's list, and are given only where an element's atoms differ by 0.05 e or more.", "A Bader charge is not an oxidation state: in a salt it's usually smaller, and in an alloy it also counts how the atoms share the space.", "Our own script averages the atoms' charges, and gives any maximum of the density on a bond between two like atoms of a non-metal or metalloid to those atoms.", "Electrons between the atoms, as in an electride, count as an atom's unless the density has a maximum there."], "values": {"mean_charges_e": {"Sr": 1.37, "Ag": -0.34, "Si": -0.52}, "charges_of_unlike_sites_e": {"Si1": -0.31, "Si2": -0.73}, "mean_basin_volumes_Å3": {"Sr": 18.5, "Ag": 20.7, "Si": 22.8}}, "structure": {"cell": {"a": 4.481, "b": 17.428, "c": 4.345}, "sites": [["Sr", "4c", 0, 0.103, 0.25], ["Ag", "4c", 0, 0.7487, 0.25], ["Si", "4c", 0, 0.3322, 0.25], ["Si", "4c", 0, 0.4669, 0.25]], "relaxed_in": "r²SCAN", "starting_structure": "a calculated one from the Alexandria database"}, "ground_state": {"method": "r²SCAN", "program": "our DFT code", "energy_above_hull_meV_per_atom": 45, "magnetic_order": "none"}, "run_times": {"this_property": ["Our DFT code, r²SCAN single point with Bader charges (8 atoms, 512 k-points): 17 s on 4 vCPUs (AMD EPYC)."]}}